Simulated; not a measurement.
{"material": "amorphous SiO₂/largely crystalline HfO₂ with an oxide layer of 75% Zr and 25% Y", "family": "dipole layers between amorphous silica and largely crystalline hafnia", "design": {"dopant": "Y", "codopant": "Zr", "share": 75}, "added_cations_1e14_per_cm2": {"Y": 1.81, "Zr": 5.44}, "method": "Learned potentials made this structure. NEP89 quenched the two films, and PET-MAD relaxed them, and then, with every mass set to 25 u, melted the middle of the stack at 5000 K, held it at 3200 K for 4.5 ps, cooled it to 1400 K in 9 ps and then to 100 K, and relaxed it. r²SCAN at 500 eV (PAW, Γ point, dipole correction) then relaxed it for up to 12 steps, towards 0.12 eV/Å. Atoms tagged 0 stayed where the potentials put them, and those tagged 2 moved as one body. The undoped stacks' and crystalline oxides' values were calculated beforehand in the DFT code, with the same PAW files. A threshold shift is the vacuum step of a blank, which is the same stack with a layer of HfO₂, less this stack's.", "check_against_measurements": "This method missed its check: for six elements, differences between mean shifts were 0.32 V off, where 0.25 was allowed and predicting no change gives 0.44. That supports a large change's direction, and not its size. The other quantities are unchecked. Measured with Y alone, in other stacks: −0.14 V for 0.1 nm of its oxide, and −0.22 V for 0.7 nm (Zheng et al., IEEE Transactions on Electron Devices, 2022). No measured shift was compared for Zr.", "limits": "There is no silicon channel, gate metal or fixed charge, and the layer was put at the interface by hand. The potentials have no explicit long-range electrostatics. PET-MAD's energies favour large dipoles more than r²SCAN's do, so it probably exaggerates differences between layers. The slab's free faces can set its gap. The melt's height is fixed by an assumed volume for each oxide, which the added thickness mostly repeats.", "note": "This is one small glass. Its step scatters from glass to glass by 0.6 to 1.2 V, depending on the layer, so only the mean of many is a prediction. A state's shares are as the DFT code divides it among the atoms, and another division would give other shares.", "zero_of_the_shifts": "The blank only adds HfO₂ to HfO₂, which should shift nothing, yet its vacuum step lies 0.26 ± 0.05 V from that of the stack with no layer, for an unknown cause. So the zero of these shifts is unsure by about that much, and those from the blank were mostly more negative than the measured ones. This layer's mean shift is negative from the blank and positive from the stack with no layer, so the calculation doesn't show which way it moves a threshold.", "threshold_shift_of_all_cells_V": {"mean": -0.12, "standard_error": 0.061, "cells": 127, "mean_from_the_stack_with_no_layer": 0.141}, "r2SCAN": {"vacuum_step_hafnia_less_silica_eV": -1.287, "slab_gap_eV": 3.947, "highest_filled_state_shares": {"O": 0.95, "Si": 0.03, "Hf": 0.0, "Zr": 0.0, "Y": 0.01}, "lowest_empty_state_shares": {"O": 0.37, "Si": 0.0, "Hf": 0.28, "Zr": 0.35, "Y": 0.0}, "threshold_shift_V": -0.257, "largest_force_left_eV_per_angstrom": 0.09, "dopants": {"Y": {"effective_coordination_number": 5.3, "oxygen_bond_angstrom": 2.23, "share_of_its_oxygens_on_Si": 0.67, "share_of_its_oxygens_on_Hf": 0.33}, "Zr": {"effective_coordination_number": 5.38, "oxygen_bond_angstrom": 2.084, "share_of_its_oxygens_on_Si": 0.32, "share_of_its_oxygens_on_Hf": 0.68}}, "Si_O_Si_bridges": 42, "oxygens_on_one_Si": 12, "O_O_bonds": 0}, "structure_from_the_learned_potentials": {"cell_angstrom": [10.5, 10.5, 29.0], "elements": "O Si Si Si O O O Si O O O O O O O Si O O Si Si O O Si O O Si O O Si O Si O Si O Si O O O Si O O O O O Si Si O O O Si O O O O Si O O Si O O O O O Si O Si O Si Si Si O O O O O Hf O Hf O O Hf Hf Hf Hf Hf O O O Hf O O O O Hf O Hf O O O O O O O O O O O O O Hf O Hf Hf O Hf Hf O O O O Hf Hf O O O Hf O O Hf O Hf Hf Hf O O O Hf O O O O Hf O O O O Zr O Zr Y O O O Zr O Y Zr O O O Zr O O O Zr O O", "tags": "11101010011010101100010010001110100001111110111101101010100001010011101011112111111121212122222122121222122212212221111121112221112222112212212111111111111111111111111", "positions_angstrom": [[10.308, 5.362, 13.305], [5.838, 8.965, 10.122], [1.088, 9.252, 10.54], [6.634, 8.382, 7.337], [5.888, 1.228, 12.708], [3.826, 2.789, 8.652], [10.14, 3.322, 11.765], [9.465, 2.589, 8.104], [0.504, 2.255, 7.64], [8.641, 7.575, 12.918], [10.21, 8.393, 10.427], [0.215, 10.23, 7.598], [6.69, 8.559, 11.444], [9.564, 5.928, 5.917], [1.285, 9.982, 11.961], [0.152, 10.073, 5.962], [7.719, 3.821, 10.766], [4.32, 3.962, 10.84], [8.408, 1.641, 5.668], [4.251, 2.934, 7.112], [5.741, 6.997, 7.338], [1.091, 1.375, 17.689], [5.97, 5.375, 7.259], [7.142, 5.053, 6.196], [8.352, 6.314, 9.922], [5.689, 0.572, 5.93], [8.088, 7.968, 6.793], [10.138, 7.206, 8.227], [8.393, 1.25, 15.909], [3.58, 1.631, 11.742], [7.171, 5.202, 10.115], [8.391, 1.663, 7.302], [3.192, 3.946, 9.666], [6.766, 9.087, 8.779], [2.854, 0.858, 5.975], [1.548, 0.157, 5.303], [4.211, 0.313, 5.26], [1.209, 0.29, 9.76], [9.901, 6.875, 9.835], [4.21, 5.624, 18.49], [4.738, 7.819, 9.77], [0.302, 5.781, 10.731], [3.138, 5.628, 9.315], [4.683, 4.481, 6.812], [0.522, 4.716, 12.025], [7.293, 8.407, 12.924], [6.306, 7.775, 14.099], [9.33, 2.138, 9.648], [3.076, 2.492, 6.05], [7.375, 1.008, 13.222], [2.239, 8.155, 10.168], [6.43, 4.784, 8.695], [1.899, 4.036, 12.617], [9.149, 4.119, 7.708], [4.726, 5.138, 11.825], [2.651, 0.53, 7.586], [4.104, 9.734, 12.764], [9.586, 7.378, 6.694], [9.504, 0.503, 5.269], [8.792, 3.213, 5.269], [6.974, 1.133, 5.079], [5.185, 10.405, 10.463], [6.045, 9.573, 6.424], [4.665, 0.494, 11.903], [5.433, 1.809, 6.966], [8.686, 4.574, 6.214], [0.243, 5.996, 16.335], [8.814, 2.714, 11.064], [3.402, 7.004, 10.199], [1.196, 0.878, 8.219], [8.376, 1.495, 12.029], [10.424, 8.464, 5.797], [8.848, 0.103, 19.501], [10.459, 3.718, 18.108], [1.15, 2.676, 20.189], [0.094, 4.563, 19.953], [10.173, 1.375, 22.106], [4.791, 3.702, 18.926], [5.119, 9.891, 15.834], [1.688, 5.425, 19.096], [3.47, 8.999, 16.626], [10.107, 1.66, 19.029], [10.367, 9.068, 19.829], [6.041, 6.581, 18.469], [6.673, 5.154, 23.494], [3.007, 3.168, 18.079], [4.924, 9.106, 23.859], [7.505, 5.63, 17.174], [4.924, 7.738, 22.388], [6.47, 4.806, 19.396], [3.168, 3.904, 21.909], [6.672, 6.622, 22.1], [10.176, 3.903, 21.912], [10.172, 5.153, 23.497], [3.17, 1.374, 22.103], [7.128, 9.542, 19.748], [4.92, 3.857, 23.859], [1.425, 9.103, 23.86], [9.748, 0.597, 15.363], [10.172, 6.622, 22.104], [4.396, 2.22, 20.132], [1.424, 3.856, 23.871], [1.422, 1.046, 23.921], [8.422, 1.049, 23.92], [6.114, 2.902, 17.671], [8.419, 6.301, 23.918], [6.68, 3.902, 21.911], [4.924, 1.047, 23.913], [7.334, 0.169, 16.473], [4.923, 2.488, 22.388], [6.68, 9.151, 21.905], [1.045, 1.237, 15.713], [1.422, 7.738, 22.386], [1.421, 6.299, 23.918], [8.423, 7.74, 22.386], [3.046, 6.923, 19.638], [1.988, 9.989, 15.726], [9.14, 5.64, 19.151], [7.257, 8.252, 18.076], [1.331, 7.74, 20.35], [10.172, 10.4, 23.492], [2.642, 1.425, 19.199], [1.054, 0.203, 19.824], [4.275, 2.167, 15.497], [3.174, 6.623, 22.104], [6.675, 10.403, 23.49], [10.175, 9.152, 21.904], [2.764, 7.977, 18.098], [5.341, 1.066, 16.956], [8.545, 8.095, 20.318], [1.422, 2.49, 22.395], [8.424, 2.492, 22.393], [3.172, 10.399, 23.49], [8.428, 3.857, 23.87], [8.717, 2.2, 17.192], [8.808, 2.98, 19.959], [3.171, 5.152, 23.495], [6.676, 1.374, 22.101], [1.959, 1.315, 13.87], [4.924, 6.3, 23.921], [8.426, 9.106, 23.862], [1.674, 4.59, 17.043], [3.172, 9.151, 21.904], [5.99, 0.214, 18.748], [8.642, 7.775, 15.712], [6.155, 5.715, 11.282], [9.313, 6.894, 17.469], [1.765, 3.352, 10.035], [7.976, 3.95, 18.246], [4.579, 6.428, 14.747], [3.284, 8.038, 14.857], [5.269, 7.395, 16.671], [0.919, 8.148, 13.751], [3.162, 3.293, 14.342], [3.698, 6.438, 11.734], [1.532, 1.834, 11.608], [10.018, 7.022, 14.267], [7.581, 9.919, 13.586], [1.389, 3.222, 15.579], [5.062, 7.604, 20.039], [2.342, 9.554, 13.694], [4.686, 4.646, 13.375], [3.182, 4.953, 15.658], [3.607, 0.331, 17.788], [6.827, 8.697, 15.98], [10.287, 8.469, 17.98], [7.652, 1.883, 14.585]]}, "structure_after_r2SCAN": {"cell_angstrom": [10.5, 10.5, 29.0], "elements": "O Si Si Si O O O Si O O O O O O O Si O O Si Si O O Si O O Si O O Si O Si O Si O Si O O O Si O O O O O Si Si O O O Si O O O O Si O O Si O O O O O Si O Si O Si Si Si O O O O O Hf O Hf O O Hf Hf Hf Hf Hf O O O Hf O O O O Hf O Hf O O O O O O O O O O O O O Hf O Hf Hf O Hf Hf O O O O Hf Hf O O O Hf O O Hf O Hf Hf Hf O O O Hf O O O O Hf O O O O Zr O Zr Y O O O Zr O Y Zr O O O Zr O O O Zr O O", "tags": "11101010011010101100010010001110100001111110111101101010100001010011101011112111111121212122222122121222122212212221111121112221112222112212212111111111111111111111111", "positions_angstrom": [[10.111, 5.521, 13.312], [5.756, 9.05, 10.057], [0.978, 9.339, 10.54], [6.634, 8.382, 7.337], [5.719, 1.412, 12.541], [3.826, 2.789, 8.652], [10.045, 3.46, 11.774], [9.465, 2.589, 8.104], [0.504, 2.255, 7.64], [8.594, 7.878, 12.851], [10.094, 8.5, 10.383], [0.215, 10.23, 7.598], [6.554, 8.687, 11.42], [9.564, 5.928, 5.917], [1.089, 10.106, 11.959], [0.152, 10.073, 5.962], [7.658, 3.93, 10.785], [4.229, 4.069, 10.865], [8.408, 1.641, 5.668], [4.251, 2.934, 7.112], [5.741, 6.997, 7.338], [0.952, 1.826, 17.566], [5.97, 5.375, 7.259], [7.142, 5.053, 6.196], [8.265, 6.415, 9.888], [5.689, 0.572, 5.93], [8.088, 7.968, 6.793], [10.138, 7.206, 8.227], [8.264, 1.657, 15.775], [3.415, 1.682, 11.407], [7.11, 5.287, 10.105], [8.391, 1.663, 7.302], [3.157, 3.994, 9.636], [6.766, 9.087, 8.779], [2.854, 0.858, 5.975], [1.548, 0.157, 5.303], [4.211, 0.313, 5.26], [1.155, 0.347, 9.755], [9.812, 6.97, 9.82], [4.096, 6.097, 18.393], [4.628, 7.94, 9.69], [0.194, 5.905, 10.737], [3.105, 5.698, 9.276], [4.683, 4.481, 6.812], [0.37, 4.889, 12.05], [7.194, 8.616, 12.882], [6.236, 7.98, 14.061], [9.312, 2.212, 9.668], [3.076, 2.492, 6.05], [7.176, 1.223, 13.142], [2.127, 8.236, 10.171], [6.43, 4.784, 8.695], [1.79, 4.272, 12.561], [9.149, 4.119, 7.708], [4.64, 5.295, 11.795], [2.651, 0.53, 7.586], [3.962, 9.908, 12.622], [9.586, 7.378, 6.694], [9.504, 0.503, 5.269], [8.792, 3.213, 5.269], [6.974, 1.133, 5.079], [5.142, 10.514, 10.318], [6.045, 9.573, 6.424], [4.537, 0.625, 11.709], [5.433, 1.809, 6.966], [8.686, 4.574, 6.214], [0.072, 6.397, 16.254], [8.746, 2.819, 11.054], [3.312, 7.099, 10.134], [1.196, 0.878, 8.219], [8.271, 1.605, 12.001], [10.424, 8.464, 5.797], [8.726, 0.588, 19.378], [10.295, 4.161, 17.994], [1.037, 3.185, 20.065], [-0.053, 5.05, 19.825], [10.063, 1.935, 21.987], [4.668, 4.165, 18.746], [5.043, 10.31, 15.713], [1.537, 5.905, 18.952], [3.407, 9.416, 16.545], [9.995, 2.141, 18.935], [10.264, 9.564, 19.709], [5.93, 7.046, 18.405], [6.563, 5.714, 23.375], [2.855, 3.635, 17.96], [4.814, 9.666, 23.74], [7.374, 6.088, 17.041], [4.815, 8.298, 22.269], [6.35, 5.24, 19.254], [3.059, 4.463, 21.789], [6.563, 7.181, 21.981], [10.066, 4.463, 21.792], [10.063, 5.712, 23.378], [3.061, 1.934, 21.984], [7.022, 10.02, 19.625], [4.81, 4.416, 23.74], [1.316, 9.662, 23.741], [9.626, 1.058, 15.179], [10.062, 7.182, 21.985], [4.281, 2.728, 19.989], [1.315, 4.415, 23.752], [1.312, 1.605, 23.802], [8.313, 1.609, 23.801], [5.978, 3.357, 17.489], [8.309, 6.86, 23.799], [6.57, 4.461, 21.792], [4.814, 1.607, 23.794], [7.289, 0.534, 16.403], [4.814, 3.048, 22.268], [6.57, 9.711, 21.786], [0.946, 1.566, 15.602], [1.312, 8.297, 22.266], [1.312, 6.859, 23.799], [8.314, 8.299, 22.267], [2.922, 7.361, 19.551], [1.854, 10.287, 15.638], [8.993, 6.115, 19.016], [7.177, 8.69, 17.958], [1.214, 8.234, 20.234], [10.063, 10.959, 23.372], [2.528, 1.899, 19.067], [0.939, 0.703, 19.715], [4.123, 2.54, 15.432], [3.065, 7.183, 21.985], [6.565, 10.962, 23.371], [10.065, 9.711, 21.785], [2.696, 8.484, 18.066], [5.26, 1.483, 16.828], [8.45, 8.589, 20.193], [1.312, 3.05, 22.276], [8.315, 3.052, 22.274], [3.062, 10.958, 23.371], [8.318, 4.417, 23.75], [8.568, 2.668, 17.006], [8.693, 3.475, 19.844], [3.062, 5.711, 23.376], [6.567, 1.933, 21.981], [1.893, 1.603, 13.774], [4.815, 6.859, 23.802], [8.316, 9.665, 23.742], [1.49, 4.972, 16.926], [3.062, 9.71, 21.784], [5.865, 0.662, 18.631], [8.568, 8.2, 15.594], [6.075, 5.832, 11.232], [9.179, 7.399, 17.388], [1.702, 3.447, 9.948], [7.848, 4.408, 18.08], [4.502, 6.721, 14.738], [3.256, 8.375, 14.819], [5.164, 7.841, 16.613], [0.939, 8.222, 13.71], [3.004, 3.649, 14.287], [3.618, 6.583, 11.672], [1.401, 1.976, 11.539], [9.928, 7.248, 14.226], [7.374, 10.145, 13.586], [1.251, 3.567, 15.484], [4.964, 8.085, 19.941], [2.238, 9.761, 13.632], [4.595, 4.897, 13.369], [3.009, 5.336, 15.576], [3.498, 0.798, 17.655], [6.737, 9.095, 15.851], [10.195, 8.96, 17.861], [7.401, 2.172, 14.464]]}, "run_times": ["melt and quench of 2 cells with the learned potential PET-MAD, 64 runs (167 atoms): 2,131 to 6,857 s each on 4 vCPUs (AMD EPYC, Intel Xeon).", "r²SCAN relaxation, 127 runs (167 atoms): 118 to 1,053 s each on 16 vCPUs (AMD EPYC, Intel Xeon).", "HSE06 single point, 4 runs (167 atoms): 379 to 1,100 s each on 16 vCPUs (AMD EPYC)."]}